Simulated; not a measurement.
{"fragment": "cyclo[CH2CH2CHCHCH]", "formula": "C5H7", "face": "NiSi(010)", "about": "Part of a network of reactions for the thermal atomic layer deposition of NiSi on itself. The slab was cut from the crystal at rev-vdW-DF2's lattice (a = 5.156, b = 3.364, c = 5.600 Å), and is 6.7 Å thick, with its lowest 40% of atoms held and Ni and Si outermost. In rev-vdW-DF2 its surface energy is 16% above that of the lowest face that was tried, (111), at chemical potentials midway between those of the film's equilibria with its two neighbouring solids. In rev-vdW-DF2's tests of this slab with Cl, CO and an adatom, a finer k-mesh than the energies' moved an energy of adsorption by up to 0.01 eV (0.9%), a wider cell (where the site was the same) by 0.05 eV (3.9%), and more held layers by 0.03 eV (2.3%), where the percentages are of those energies' mean size. Large adsorbates in the wide cell also shift the top atoms sideways, by up to 0.5 Å, which those tests don't cover. ", "method": "Plane-wave PAW DFT. rev-vdW-DF2 made the structures and vibrations, from starts that learned potentials proposed, and r²SCAN+rVV10, optB88-vdW and RPBE are single points on those structures. optB88-vdW is close kin to rev-vdW-DF2, so their agreement shows little, and RPBE has no dispersion, so it binds large fragments too weakly. A star marks what is adsorbed. Each fragment is alone in its cell on a clean face, where a film that grows is crowded and rough. Energies are electronic, with no zero-point energy unless they say so. The slab is Ni40Si40, with its lowest 32 atoms held, in a cell of 1.16 nm² by 22.5 Å, with a dipole correction. Its k-mesh is 2×2 shifted for structures and 3×3 shifted for energies, which are extrapolated from a Gaussian smearing of 0.2 eV. Each energy had a search for lower electronic states. rev-vdW-DF2's also tested for a magnet, and the other methods have spin only where it found one. Free molecules and solids were relaxed in rev-vdW-DF2 too, in cells and meshes of their own, and each method has one cutoff for them and the slab. Atoms count as bonded within 1.22 times the sum of their covalent radii plus 0.1 Å, and hollows of different stacking aren't told apart. Wavenumbers are with the slab held still, so by the reduced mass the stretch of a bond to one of its atoms is too low, by up to about half where that atom is much the lighter.", "search": "The learned potential PET-MAD relaxed 112 starts, which were made by docking it at random sites. It then tried 96 changes to the lowest. Another learned potential relaxed 144 more starts. DFT relaxed 5 of the proposed structures.", "known_errors": ["Against 9 binding energies of H, O and small molecules on Ru, Rh and Ir, derived from measurements, the mean absolute error was 0.33 eV (29% of the mean size) in rev-vdW-DF2, 0.49 (43%) in r²SCAN+rVV10, 0.33 (29%) in optB88-vdW and 0.29 (25%) in RPBE. In rev-vdW-DF2, all of them were too strong. RPBE's error is mostly that of NH₃ and two alkanes, which it binds too weakly or not at all. In rev-vdW-DF2, 7 differences between them of over 0.2 eV (0.61 on average) were 25% off, and 100% had the right sign. So rev-vdW-DF2 missed our pass mark (0.2 eV and 25%, with differences under 50% off and 85% right in sign). Trends between faces are barely tested. No measured case had a halogen, a precursor or a large ligand, or was on Mo or a compound.", "A random 75 early fragments were searched again, about three times as hard and from another seed. In rev-vdW-DF2 that found a state over 0.1 eV lower (3% of a mean formation energy) in 6 of them, by at most 0.8 eV. The larger ones among them had had about 50 to 65 starts on PET-MAD, where later ones have 112."], "first_starts_that_became_something_else_on_PET-MAD": {"[CH]1[CH]2[CH2][CH2][CH]12*": 2}, "formation_energy_eV": {"reaction": "5 CH4(g) → cyclo[CH2CH2CHCHCH]* + 6.5 H2(g)", "rev-vdW-DF2": 3.61, "r²SCAN+rVV10": 3.92, "optB88-vdW": 3.62, "RPBE": 5.28, "range": "1.67 eV, 41% of their mean size (0.31 eV without RPBE)", "signs": "agree"}, "in_rev-vdW-DF2": {"bonded": "C to 1 Si (×3)", "bonds_to_the_slab_Å": {"C1–Si(s)": [1.89], "C3–Si(s)": [2.02], "C11–Si(s)": [1.98]}, "own_bonds_Å": {"C1–C3": 1.57, "C3–C5": 1.55, "C5–C8": 1.54, "C1–C11": 1.55, "C8–C11": 1.54}, "bader_charge_e": -1.7, "bader_charges_e": {"C1": -0.64, "C3": -0.55, "C5": 0.01, "C8": 0.04, "C11": -0.57}, "work_function_eV": {"clean": 5.01, "with_it": 4.39}, "largest_move_of_a_slab_atom_Å": 0.56, "poses_and_their_eV_above_it_on_the_structures_mesh": [["C to 1 Si (×3)", 0.0], ["C to 1 Ni and 1 Si; C to 1 Si (×2)", 0.09], ["C to 1 Si (×2); C to 1 Ni", 0.12], ["C to 1 Si (×2); C to 1 Ni", 0.31]], "structure_Å": "C1 0.00 0.00 1.62; H2 -0.80 0.10 2.38; C3 1.05 1.14 1.85; H4 0.63 1.85 2.59; C5 2.27 0.40 2.46; H6 2.76 0.97 3.26; H7 3.08 0.26 1.70; C8 1.78 -0.99 2.90; H9 1.29 -0.91 3.89; H10 2.60 -1.71 2.98; C11 0.71 -1.36 1.85; H12 0.00 -2.11 2.24; Si(s) -0.87 0.24 -0.04; Si(s) 1.53 2.33 0.29; Si(s) 1.44 -2.08 0.16"}, "run_times": ["a search for a fragment's poses with the learned potential PET-MAD (92 atoms): 493 s on 16 vCPUs (AMD EPYC).", "relaxations with a learned potential, and not DFT (92 atoms): 9 s on one shared H100.", "rev-vdW-DF2 relaxation of a slab, 6 runs (80 to 92 atoms): 32 to 217 s each on 16 vCPUs (AMD EPYC, Intel Xeon).", "rev-vdW-DF2 single point on a slab, with a search for lower electronic states, 3 runs (80 to 92 atoms): 25 to 288 s each on 16 vCPUs (AMD EPYC, Intel Xeon).", "r²SCAN+rVV10 single point on a slab, with a search for lower electronic states, 2 runs (80 to 92 atoms): 243 to 579 s each on 16 vCPUs (Intel Xeon).", "optB88-vdW single point on a slab, with a search for lower electronic states, 2 runs (80 to 92 atoms): 48 to 91 s each on 16 vCPUs (Intel Xeon).", "RPBE single point on a slab, with a search for lower electronic states, 2 runs (80 to 92 atoms): 28 to 39 s each on 16 vCPUs (AMD EPYC, Intel Xeon).", "rev-vdW-DF2 force constants of an adsorbate by finite differences in the DFT code, 2 runs (92 atoms): 915 to 974 s each on 16 vCPUs (Intel Xeon)."]}